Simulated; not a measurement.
{"formula": "MgZnSe2", "space_group": "Pmn2_1", "property": "band gap under pressure", "method": {"name": "r²SCAN+rVV10, from cells of slightly less and more volume with the shape and atoms relaxed, at 0 K", "program": "dft", "known_error": "In our tests of r²SCAN on nine mostly stiff crystals without moments, the gap's dE/d ln V was on average 1.0 eV from the measured one and its dE/dP 7 meV per GPa, though a soft crystal's error per GPa can be many times that."}, "notes": ["The remaining notes are on the crystal's structure and ground state.", "The gap in r²SCAN+rVV10 is typically 20 to 30% too narrow, by our tests."], "values": {"gap_slope_with_pressure_meV_per_GPa": 74.4, "gap_slope_with_log_volume_eV": -4.35, "least_direct_gap_slope_with_log_volume_eV": -4.35, "hydrostatic_bulk_modulus_GPa": 58.5}, "structure": {"cell": {"a": 4.08, "b": 8.203, "c": 5.783}, "sites": [["Mg", "2a", 0, 0.1315, 0], ["Zn", "2a", 0, 0.6188, 0.004], ["Se", "2a", 0, 0.3832, 0.264], ["Se", "2a", 0, 0.8679, 0.2374]], "relaxed_in": "r²SCAN+rVV10", "starting_structure": "a calculated one from the Alexandria database"}, "ground_state": {"method": "r²SCAN+rVV10", "program": "dft", "energy_above_hull_meV_per_atom": 25, "band_gap_eV": 2.49, "magnetic_order": "none"}, "notes_on_the_results": {"notes": ["With 2% less and more volume (steps of 0.02 in ln V), and the shape and atoms relaxed, the pressure changes by +1.22 and −1.12 GPa, which is a bulk modulus of 58.5 GPa. Each 1% of volume changes a by 0.34%, b by 0.33% and c by 0.33%.", "The r²SCAN+rVV10 gap changes by +88 meV when squeezed and by −86 meV when stretched, so dE/d ln V is −4.35 eV and dE/dP is 74.4 meV per GPa.", "The gap stays direct, so the least direct gap has nearly the same slope."]}, "run_times": {"this_property": ["r²SCAN+rVV10 relaxation in a fixed cell, 8 runs (8 atoms, 210 k-points): from 7 s (1 step) to 18 s (4 steps) on 16 vCPUs (AMD EPYC), summing to 94 s.", "r²SCAN+rVV10 single point with band energies, 3 runs (8 atoms, 48 k-points, bands at 42 k-points): 14 to 15 s each on 4 vCPUs (AMD EPYC), summing to 44 s.", "Together these used 28 vCPU-minutes."]}}